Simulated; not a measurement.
{"formula": "Rb2TeBr6", "space_group": "Fm-3m", "property": "a U for most anions' p and metals' d shells, and the gap", "method": {"name": "ACBN0, starting from the crystal as relaxed in r²SCAN+rVV10", "program": "Octopus 16.4; Quantum ESPRESSO 7.5", "run_in": "PBEsol+U by ACBN0", "as_run": ["Octopus calculated a U, less its J, for each shell below, from its own orbitals and occupations by ACBN0, self-consistently in PBEsol, without spin or spin–orbit coupling and with no atom moved."], "by_quantity": ["band gap: PBEsol with ACBN0's U's"], "in_general": "ACBN0 gives most anions' p shells and most metals' filled or filling d shells a U, from their Hartree–Fock energy, self-consistently in PBEsol without spin–orbit coupling. Its orbitals aren't orthogonalised, which can change gaps by 1 eV. A magnet starts from its ground state's order, and its orbitals' states aren't searched. On 67 crystals, four magnetic, our tests missed measured gaps by 0.5 eV on average, and by up to 2.4. Octopus calculates the U's and the bands, and Quantum ESPRESSO checks the gap with the same U's. Our own scripts read the gaps from them."}, "notes": ["Octopus calculated a U, less its J, for each shell below, from its own orbitals and occupations by ACBN0, self-consistently in PBEsol, without spin or spin–orbit coupling and with no atom moved.", "The band edges were sought on the k-mesh, and at the ground state's own edges and nearest valleys."], "structure": {"cell": {"a": 10.701}, "sites": [["Rb", "8c", 0.25, 0.25, 0.25], ["Te", "4a", 0, 0, 0], ["Br", "24e", 0.2528, 0, 0]], "relaxed_in": "r²SCAN+rVV10", "starting_structure": "a calculated one from the Materials Project"}, "values": {"band_gap_by_ACBN0_in_eV": 2.39, "mean_U_of_the_most_electronegative_anion's_p_shell_by_ACBN0_in_eV": 5.4}, "notes_on_the_results": {"notes": ["Hubbard U: Br 4p 5.39 and Te 5p 0.74 eV. No other shell gets one. A state counts towards a U by its share on that shell, so the U is smaller, often by half, where the shell's band mixes with another.", "Band gap: those U's give 2.39 eV (Quantum ESPRESSO, which checks it, gives 2.40 eV). It is indirect, and the least direct one is 2.78 eV. In plain PBEsol, on the same structure, the gap is 1.79 eV."]}, "run_times": {"this_calculation": ["Octopus, PBEsol ACBN0 self-consistent DFT+U ground state with a second run without U (9 atoms, 2×2×2 k-mesh, 46×46×46 real-space grid): 6.9 min on 16 vCPUs (AMD EPYC)."]}}